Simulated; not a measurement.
{"formula": "Y6Sb2TeSe3", "space_group": "C2/m", "property": "Bader charges", "method": {"name": "r²SCAN+rVV10, with Bader's analysis of the density", "program": "our DFT code", "known_error": "In our tests on over 100 crystals, our DFT code's and VASP's mean charges of an element differed by 0.01 e in the median, and by about 0.3 e at most, in perchlorates, where our DFT code's match a calculation with all the electrons."}, "notes": ["A Bader charge is not an oxidation state: in a salt it's usually smaller, and in an alloy it also counts how the atoms share the space.", "Our own script averages the atoms' charges, and gives any maximum of the density on a bond between two like atoms of a non-metal or metalloid to those atoms.", "Electrons between the atoms, as in an electride, count as an atom's unless the density has a maximum there.", "The values leave out spin–orbit coupling."], "structure": {"cell": {"a": 18.367, "b": 4.207, "c": 8.434, "beta": 103.38}, "sites": [["Y", "4i", 0.1644, 0, 0.5906], ["Y", "4i", 0.174, 0, 0.0782], ["Y", "4i", 0.497, 0, 0.269], ["Sb", "4i", 0.3342, 0, 0.6686], ["Te", "2a", 0, 0, 0], ["Se", "2c", 0, 0, 0.5], ["Se", "4i", 0.3353, 0, 0.1667]], "relaxed_in": "r²SCAN+rVV10", "starting_structure": "a calculated one from the Alexandria database"}, "values": {"mean_charges_e": {"Y": 1.69, "Sb": -1.84, "Te": -1.47, "Se": -1.67}, "mean_basin_volumes_Å3": {"Y": 16.6, "Sb": 40.2, "Te": 39.5, "Se": 32.6}}, "ground_state": {"method": "r²SCAN+rVV10", "program": "our DFT code", "energy_above_hull_meV_per_atom": 18, "magnetic_order": "none"}, "repeats": [{"of": "Bader's analysis", "report": ["The program critic2 divided VASP's r²SCAN+rVV10 density of our DFT code's structure among the atoms by Bader's method.", "Bader charges, in e, as each element's mean: Y +1.68, Sb −1.82, Te −1.46 and Se −1.66."]}], "run_times": {"this_property": ["Our DFT code, r²SCAN+rVV10 single point with Bader charges (12 atoms, 288 k-points): 25 s on 16 vCPUs (AMD EPYC)."]}}